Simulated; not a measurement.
{"formula": "Rb2TlVCl6", "space_group": "P2_1/m", "property": "magnetic ordering temperature, exchange couplings and magnons", "method": {"name": "r²SCAN+U+rVV10 (U = 1 eV on V) fit to collinear orders' energies, with a classical Monte Carlo", "program": "The DFT code and UppASD 6.0.2", "known_error": "On oxides and fluorides with a U it was mostly too low, and came within a quarter of the measured ordering temperature for 7 of 9 in our first test but only 1 of 11 in a second, where it gave 0.1 to 2 times the measured one, and it was far too high for a ferromagnetic iodide."}, "notes": ["These values belong to the calculated collinear order, which may well not be the real one, and another order would have others.", "The couplings are from the energies of collinear orders, with the relaxed crystal held. 15 runs were made, in cells of up to 40 atoms. The k-meshes have 12 to 18 points.", "The Curie–Weiss temperature is much rougher than an ordering temperature, and can have the wrong sign where couplings compete.", "With the same couplings, quantum spins S would have mean-field and Curie–Weiss temperatures (S + 1)/S times as large as these classical ones.", "With a U the couplings and magnons may still be too strong. Classical spins order too low, which can hide that in the temperature.", "The values leave out spin–orbit coupling.", "The remaining notes are on the crystal's structure and ground state.", "In our tests on five chlorides and bromides, the gap in r²SCAN with a U was up to 1.5 eV too narrow.", "r²SCAN+U+rVV10 can choose the wrong magnetic order, or give one to a crystal that really has none.", "With a U, an order of the d orbitals can distort a crystal far more than it really does."], "caution": "Some of these results are doubtful; see the notes after them.", "values": {"neel_temperature_K": null}, "structure": {"cell": {"a": 7.9, "b": 7.128, "c": 10.653, "beta": 100.58}, "sites": [["Rb", "2e", 0.1841, 0.25, 0.053], ["Rb", "2e", 0.2333, 0.25, 0.5138], ["Tl", "2e", 0.6801, 0.25, 0.2208], ["V", "2e", 0.7913, 0.25, 0.7223], ["Cl", "2e", 0.7678, 0.25, 0.943], ["Cl", "2e", 0.8161, 0.25, 0.5012], ["Cl", "4f", 0.0155, 0.0164, 0.7641], ["Cl", "4f", 0.4207, 0.5104, 0.3177]], "relaxed_in": "r²SCAN+U+rVV10 (U = 1 eV on V)", "starting_structure": "a calculated one from the Alexandria database"}, "ground_state": {"method": "r²SCAN+U+rVV10", "program": "dft", "energy_above_hull_meV_per_atom": 32, "magnetic_order": "antiferromagnetic", "kind_of_order_is_decided_in_this_method": false}, "notes_on_the_results": {"notes": ["The fit is too poor for any of the figures below to be given as a value. Such a misfit comes from couplings of more than two spins, from orbitals that are filled differently in different orders, or from longer couplings than could be fitted.", "They are fitted to E = −Σ J e·e over pairs of unit vectors, so a positive J favours parallel spins. There are 6 couplings, out to 8.9 Å, which take in those of longer bonds. Of the couplings, 1 is too small to tell from none, and taken as none. The fit misses the energies by 0.03 meV per spin, where those energies span 0.33 meV per spin. The spins are V 2.0 μB, by the orders' net moments.", "The chief couplings in meV, each with the first atom's number of such neighbours and how their spins lie: V–V −0.04 (2 at 6.95 Å, opposed), −0.08 (2 at 7.13 Å, parallel), −0.07 (2 at 7.17 Å, opposed), +0.06 (2 at 7.19 Å, opposed), −0.06 (2 at 8.88 Å, opposed).", "All of one atom's couplings add up to: V +0.06 meV. In such a sum each counts as positive where it favours this order. In the model, parallel spins lie 0.21 meV per spin above this order, with the structure held.", "Cooled in UppASD, the model ends in a spiral or canted state, 0.09 meV per spin below this order. That gain is 75.2% of the cooled state's energy. In that state the V–V pairs at 7.13 Å that are parallel in this order have a mean cosine of −0.38, and the V–V pairs at 7.19 Å that are opposed in this order have a mean cosine of +0.46.", "In a classical Monte Carlo (UppASD) the cooled state orders at 0.38 K, against 0.94 K in mean field. That state isn't the collinear order that was calculated. The Curie–Weiss temperature is −1.4 K for these classical spins.", "The remaining notes are on the crystal's structure and ground state.", "The crystal's relaxation moved far from the starting structure.", "The crystal's relaxation began in space group Pmmn with 20 atoms in the primitive cell, and didn't keep that symmetry.", "The magnetic order is undecided, since the lowest states are too close to rank with confidence.", "The gap depends on the order: in r²SCAN+U+rVV10 and on the same k-points, another state, with a net moment of 2.0 μB per formula unit, has a gap that is 0.07 eV narrower."]}, "run_times": {"this_property": ["r²SCAN+U+rVV10 single point, 15 runs (spin-polarised): from 12 s to 1.9 min (both of those: 40 atoms, 12 k-points) on 16 vCPUs, summing to 7.9 min.", "UppASD, classical Heisenberg Monte Carlo temperature scan with the model's ground state (2 spins and 10 couplings per cell, supercells of some thousands of spins): 30 s on 16 vCPUs (AMD EPYC).", "Together these used 2.2 vCPU-hours."]}}